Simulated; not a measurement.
{"formula": "TlInAl2Cl8", "space_group": "R-3", "property": "spin–orbit splittings at the band edges", "method": {"name": "r²SCAN with spin–orbit coupling", "program": "dft", "known_error": "In our tests on 11 semiconductors with no atom heavier than tellurium, r²SCAN's split-off energies were typically 5% under the measured ones (in Carrier and Wei, arXiv:cond-mat/0403409), while its gaps are usually too narrow, and its spin splittings have had only one test against measurement (Sakano et al., arXiv:1205.3005)."}, "notes": ["The bands, and so the gap, were made self-consistent with spin–orbit coupling, with no atom moved.", "The crystal has an inversion, which with time reversal keeps every level twofold, so no band's spins are split.", "The ground state's gap with the coupling is from another run, whose band edges were sought in another way.", "Coordinates of k are in the reciprocal axes of the conventional cell.", "The remaining notes are on the crystal's structure and ground state.", "Without spin–orbit coupling, the gap in r²SCAN+rVV10 of a halide of Tl or Pb is typically about 10% too narrow.", "With spin–orbit coupling a gap in r²SCAN+rVV10 is usually too narrow, so it needn't be nearer the real one than the gap without."], "structure": {"cell": {"a": 6.667, "c": 26.36}, "sites": [["Tl", "3a", 0, 0, 0], ["In", "3b", 0, 0, 0.5], ["Al", "6c", 0, 0, 0.2602], ["Cl", "6c", 0, 0, 0.3412], ["Cl", "18f", -0.0008, 0.4112, 0.4344]], "relaxed_in": "r²SCAN+rVV10", "starting_structure": "a calculated one from the Alexandria database"}, "values": {"r²SCAN_gap_without_the_coupling_eV": 4.51, "r²SCAN_gap_with_the_coupling_eV": 4.14, "valence_top_at": "Γ", "conduction_bottom_at": "near k = (0.01, 0.37, 0.85)", "valence_spin_splitting_meV": 0, "valence_spin_splitting_coefficient_α_eV_Å": 0, "conduction_spin_splitting_meV": 0, "conduction_spin_splitting_coefficient_α_eV_Å": 0}, "ground_state": {"method": "r²SCAN+rVV10", "program": "dft", "energy_above_hull_meV_per_atom": 10, "magnetic_order": "none"}, "notes_on_the_results": {"notes": ["Without the coupling, neither edge is a threefold level that lies clear of the other bands, so no split-off energy is given."]}, "run_times": {"this_property": ["r²SCAN single point, 2 runs (12 atoms): 5 s (32 k-points) and 19 s (196 k-points) on 4 vCPUs.", "r²SCAN single point with band energies, 2 runs (12 atoms, 32 k-points): 9 s (bands at 21 k-points) and 14 s (bands at 50 k-points) on 4 vCPUs.", "r²SCAN+SOC single point with band energies (12 atoms, 32 k-points, with a search for the band edges over many further k-points): 8 s on 16 vCPUs (Intel Xeon).", "Together these used 5.3 vCPU-minutes."]}}